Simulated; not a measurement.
{"formula": "LiPaCSe", "space_group": "R-3m", "property": "Bader charges", "method": {"name": "r²SCAN, with Bader's analysis of the density", "program": "our DFT code", "known_error": "In our tests on over 100 crystals, our DFT code's and VASP's mean charges of an element differed by 0.01 e in the median, and by about 0.3 e at most, in perchlorates, where our DFT code's match a calculation with all the electrons."}, "notes": ["A Bader charge is not an oxidation state: in a salt it's usually smaller, and in an alloy it also counts how the atoms share the space.", "Our own script averages the atoms' charges, and gives any maximum of the density on a bond between two like atoms of a non-metal or metalloid to those atoms.", "The values leave out spin–orbit coupling.", "The remaining notes are on the crystal's structure and ground state.", "Few compounds of Pa have been made, so a missing competing phase is likelier than usual."], "values": {"mean_charges_e": {"Li": 0.87, "Pa": 2.21, "C": -1.65, "Se": -1.43}, "mean_basin_volumes_Å3": {"Li": 3.5, "Pa": 18.9, "C": 15.2, "Se": 34.7}}, "structure": {"cell": {"a": 3.994, "c": 31.374}, "sites": [["Li", "6c", 0, 0, 0.195], ["Pa", "6c", 0, 0, 0.3785], ["C", "6c", 0, 0, 0.3048], ["Se", "6c", 0, 0, 0.111]], "relaxed_in": "r²SCAN", "starting_structure": "a calculated one from the Alexandria database"}, "ground_state": {"method": "r²SCAN", "program": "our DFT code", "energy_above_hull_meV_per_atom": 7, "magnetic_order": "none"}, "notes_on_the_results": {"notes": ["The remaining notes are on the crystal's structure and ground state.", "At its size, the gap in r²SCAN is typically 20 to 40% too narrow, by our tests, and can be under half the real one."]}, "run_times": {"this_property": ["Our DFT code, r²SCAN single point with Bader charges (8 atoms, 338 k-points): 26 s on 4 vCPUs (Intel Xeon)."]}}